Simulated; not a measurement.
{"material": "amorphous Zr₄₇Y₂₈La₁₈Hf₇ oxide", "family": "amorphous high-κ oxides", "design": {"base": "Zr", "second": "Y", "second_percent": 28, "third": "La", "third_percent": 18, "fourth": "Hf", "fourth_percent": 7, "nitrogen": 0}, "nominal_atomic_percent": {"Hf": 2.53, "La": 6.5, "O": 63.9, "Y": 10.11, "Zr": 16.97}, "method": "One cell of this glass, which learned potentials quenched from the melt and DFT then relaxed. One cell's values scatter about the glass's. Springs kept the hot anions from pairing. So fast a quench leaves more disorder than a real glass has, and the composition may really crystallise or unmix. VASP then calculated the cells in r²SCAN+rVV10 at one k-point, without spin. A cell counts as relaxed if no force is over 0.15 eV/Å. A learned potential proposes how the ions follow a strain or a field, and directions in which it slides are pinned. That can leave one cell's modulus a fifth too high. The moduli are Voigt's averages, an upper bound. Neighbours are counted within 1.32 times the cation's usual distance to its three nearest anions, and their means are over the cations. The mean bond length averages each kind of bond's median. The formation energy is from the elements' crystals and molecules, whose runs had their own cutoff and k-meshes, with no correction. The electrons' responses are plain r²SCAN's. The spectrum is of independent electrons on a finer mesh, with the empty bands raised by HSE06's shift. Tauc's line is fitted where α is 30,000 to 200,000 per cm, and no gap is given where it ends well below the cells' lowest transitions. The index is at 633 nm, from ε∞ in a finite field, with that spectrum's dispersion.", "check_against_measurements": {"summary": "Against measurements on dense films and bulk glasses of oxides and oxynitrides, this method's mean error, and its root-mean-square error in a change, were: density 1% low and 5% (45 cases); Young's modulus 18% low and 21% (29 cases); index 1% high and 3% (34 cases); dielectric constant κ 3% low and 37% (76 cases); Tauc gap 13% low and 23% (31 cases, and 1 with no value). Over amorphous materials of all sorts, they were 1% high and 2% for 50 bond lengths, and 1% high and 13% for 53 coordination numbers. No formation energy or thermal conductivity was compared.", "properties": {"density": {"bar": "met", "least_change_taken_as_resolved": "12%"}, "Young's modulus": {"bar": "missed, with an error in a change of 21% (23% among films), against a bar of 11% and 64% for predicting no change", "least_change_taken_as_resolved": "26%"}, "refractive index": {"bar": "missed, with an error in a change of 4.1% among films, against a bar of 3.5% and 19% for predicting no change", "least_change_taken_as_resolved": "7%"}, "dielectric constant κ": {"bar": "missed, with an error in a change of 37% (45% among films), against a bar of 15% and 90% for predicting no change", "least_change_taken_as_resolved": "57%"}, "Tauc gap": {"bar": "missed, with an error in a change of 23%, against a bar of 9% and 39% for predicting no change", "least_change_taken_as_resolved": "26%"}, "mean bond length": {"bar": "missed, with an error in a change of 2.7% among films, against a bar of 2% and 22% for predicting no change", "least_change_taken_as_resolved": "4%"}, "mean coordination number": {"bar": "missed, with an error in a change of 13% (15% among films), against a bar of 10% and 69% for predicting no change", "least_change_taken_as_resolved": "17%"}}}, "known_limit": "In the comparison with measurements, five of nine films with much La or Zr had a calculated κ of 1.6 to 1.8 times the measured one, though two of LaLuO₃ had a third too little. So a rise in κ that comes from adding either may not be real.", "atoms_in_the_cell": {"Hf": 3, "La": 6, "O": 64, "Y": 10, "Zr": 17}, "density_g_per_cm3": 5.742, "youngs_modulus_gpa": 123.287, "mean_coordination": 6.333, "mean_bond_length_angstrom": 2.236, "formation_energy_ev_per_atom": -3.751, "static_dielectric_constant": 20.866, "refractive_index": 2.071, "tauc_gap_ev": 5.206, "bulk_modulus_gpa": 121.947, "shear_modulus_gpa": 46.296, "electronic_dielectric_constant": 4.157, "hse06_gap_between_levels_at_gamma_ev": 5.215, "failures": [], "structure_from_the_learned_potential": {"cubic_cell_side_angstrom": 11.186, "positions_angstrom": {"Hf": [[5.024, 10.232, 9.236], [3.432, 5.776, 5.61], [8.838, 3.652, 4.454]], "La": [[9.663, 10.415, 8.397], [0.502, 8.98, 5.221], [5.129, 8.776, 6.092], [0.824, 9.578, 0.432], [6.362, 4.782, 7.047], [8.777, 4.679, 0.882]], "O": [[6.87, 3.804, 11.183], [8.06, 6.524, 2.185], [10.451, 3.151, 5.792], [6.324, 2.772, 8.392], [9.814, 9.716, 1.411], [9.765, 1.913, 3.594], [6.455, 8.639, 11.137], [3.959, 6.314, 3.632], [6.482, 10.87, 5.739], [5.196, 0.565, 7.812], [7.599, 3.639, 2.914], [2.618, 7.568, 0.872], [7.35, 8.326, 4.878], [3.878, 8.763, 10.139], [1.385, 1.443, 4.49], [6.246, 9.005, 8.235], [4.754, 8.701, 2.172], [3.046, 9.382, 4.377], [1.827, 4.717, 6.771], [4.198, 1.449, 4.825], [2.248, 4.217, 4.342], [3.448, 0.423, 9.686], [8.002, 5.363, 5.199], [1.73, 6.224, 9.527], [7.929, 0.726, 8.813], [11.013, 1.366, 1.235], [11.178, 4.24, 9.326], [2.655, 2.632, 2.221], [7.54, 6.717, 7.611], [9.146, 8.428, 9.342], [10.158, 10.622, 4.132], [5.426, 6.379, 5.598], [0.828, 8.608, 2.772], [7.61, 10.997, 3.199], [3.509, 7.043, 7.188], [10.187, 7.279, 4.479], [1.669, 5.773, 2.433], [10.881, 6.956, 0.388], [0.988, 9.009, 8.992], [1.821, 6.989, 4.968], [4.322, 3.965, 6.194], [5.968, 0.09, 10.629], [7.21, 2.683, 5.593], [9.433, 9.093, 6.381], [4.92, 2.461, 10.653], [0.373, 11.026, 6.678], [2.322, 10.867, 1.407], [5.152, 5.762, 1.375], [4.016, 4.252, 8.925], [10.318, 4.608, 3.462], [0.108, 0.463, 9.727], [8.894, 0.55, 6.318], [8.484, 5.993, 10.131], [0.146, 4.025, 0.805], [4.89, 0.715, 2.189], [3.128, 4.631, 0.397], [7.919, 0.902, 0.936], [2.545, 2.079, 7.498], [1.984, 2.59, 10.027], [5.069, 3.901, 3.418], [5.525, 6.394, 9.951], [3.396, 9.669, 7.718], [9.134, 2.664, 10.463], [10.419, 6.413, 7.015]], "Y": [[6.323, 10.397, 1.43], [1.797, 0.026, 8.316], [9.895, 7.668, 2.337], [6.375, 5.833, 3.446], [6.042, 2.008, 3.632], [10.393, 6.536, 9.223], [3.06, 0.158, 3.426], [0.267, 5.412, 5.262], [0.517, 2.981, 2.74], [3.294, 1.425, 0.506]], "Zr": [[2.871, 2.694, 5.573], [10.684, 1.177, 5.392], [2.684, 7.971, 8.734], [8.749, 7.173, 6.043], [1.329, 5.76, 0.503], [8.205, 10.169, 4.982], [4.288, 2.166, 8.738], [7.315, 7.551, 9.517], [7.228, 1.863, 10.44], [9.448, 0.36, 2.165], [7.019, 1.216, 7.053], [5.07, 4.594, 10.757], [11.101, 2.414, 10.546], [2.693, 7.824, 3.004], [3.445, 4.547, 2.5], [4.755, 7.621, 0.506], [1.899, 4.267, 8.704]]}}, "structure_relaxed_by_dft": {"cubic_cell_side_angstrom": 11.181, "positions_angstrom": {"Hf": [[5.017, 10.228, 9.236], [3.443, 5.766, 5.611], [8.83, 3.64, 4.457]], "La": [[9.682, 10.415, 8.395], [0.509, 8.967, 5.228], [5.094, 8.777, 6.085], [0.808, 9.579, 0.426], [6.389, 4.751, 7.035], [8.777, 4.668, 0.909]], "O": [[6.876, 3.831, 11.131], [8.058, 6.529, 2.194], [10.437, 3.148, 5.792], [6.328, 2.755, 8.382], [9.78, 9.73, 1.399], [9.748, 1.918, 3.595], [6.455, 8.648, 11.139], [3.977, 6.31, 3.634], [6.48, 10.831, 5.768], [5.177, 0.553, 7.813], [7.591, 3.666, 2.911], [2.621, 7.557, 0.874], [7.37, 8.302, 4.855], [3.861, 8.775, 10.151], [1.385, 1.449, 4.477], [6.213, 8.966, 8.235], [4.729, 8.723, 2.177], [3.045, 9.376, 4.405], [1.842, 4.703, 6.742], [4.211, 1.438, 4.816], [2.255, 4.218, 4.332], [3.448, 0.423, 9.685], [8.02, 5.352, 5.213], [1.71, 6.208, 9.521], [7.893, 0.671, 8.822], [10.981, 1.379, 1.235], [11.155, 4.192, 9.261], [2.656, 2.623, 2.215], [7.6, 6.667, 7.642], [9.151, 8.438, 9.34], [10.146, 10.618, 4.125], [5.432, 6.374, 5.616], [0.825, 8.622, 2.781], [7.584, 11.001, 3.222], [3.474, 7.064, 7.16], [10.19, 7.261, 4.473], [1.672, 5.766, 2.441], [10.898, 6.989, 0.401], [0.977, 9.001, 8.994], [1.834, 6.983, 4.935], [4.331, 3.955, 6.191], [5.929, 0.098, 10.657], [7.22, 2.671, 5.584], [9.428, 9.088, 6.386], [4.922, 2.476, 10.643], [0.385, 11.016, 6.669], [2.326, 10.851, 1.397], [5.151, 5.762, 1.375], [4.015, 4.264, 8.911], [10.31, 4.597, 3.445], [0.121, 0.461, 9.716], [8.896, 0.558, 6.32], [8.5, 6.014, 10.169], [0.143, 4.037, 0.779], [4.877, 0.719, 2.185], [3.125, 4.628, 0.398], [7.856, 0.974, 0.998], [2.535, 2.085, 7.493], [1.999, 2.588, 10.014], [5.069, 3.893, 3.423], [5.504, 6.422, 9.942], [3.396, 9.666, 7.735], [9.12, 2.626, 10.448], [10.475, 6.458, 6.995]], "Y": [[6.313, 10.393, 1.446], [1.807, 0.024, 8.312], [9.88, 7.679, 2.339], [6.381, 5.828, 3.451], [6.056, 2.002, 3.609], [10.39, 6.548, 9.211], [3.059, 0.153, 3.416], [0.276, 5.411, 5.23], [0.52, 2.976, 2.725], [3.324, 1.411, 0.512]], "Zr": [[2.881, 2.687, 5.557], [10.68, 1.174, 5.385], [2.676, 7.963, 8.736], [8.755, 7.165, 6.044], [1.343, 5.769, 0.504], [8.203, 10.153, 4.992], [4.273, 2.17, 8.73], [7.321, 7.556, 9.528], [7.203, 1.863, 10.433], [9.413, 0.377, 2.164], [7.01, 1.195, 7.062], [5.069, 4.607, 10.741], [11.091, 2.419, 10.522], [2.689, 7.817, 3.016], [3.449, 4.544, 2.5], [4.749, 7.628, 0.507], [1.893, 4.243, 8.68]]}}, "run_times": ["melt and quench on the learned potential PET-MAD-S 1.6 (with VASP's single points, to correct its pressure), 6 runs (97 to 102 atoms): 6,697 to 12,566 s each on 4 vCPUs (AMD EPYC).", "r²SCAN+rVV10 relaxation in VASP, 6 runs (97 to 102 atoms): 419 to 1,106 s each on 16 vCPUs (AMD EPYC, Intel Xeon).", "r²SCAN response to a field in VASP, 4 runs (97 to 102 atoms): 1,887 to 3,678 s each on 16 vCPUs (AMD EPYC, Intel Xeon).", "r²SCAN+rVV10 force constants in VASP, 4 runs (97 to 102 atoms): 744 to 1,149 s each on 16 vCPUs (AMD EPYC).", "r²SCAN+rVV10 elastic constants in VASP, 6 runs (97 to 102 atoms): 1,375 to 1,992 s each on 16 vCPUs (AMD EPYC, Intel Xeon).", "HSE06 levels in VASP, 4 runs (97 to 102 atoms): 373 to 691 s each on 16 vCPUs (AMD EPYC, Intel Xeon).", "r²SCAN optical spectrum in VASP, 4 runs (97 to 102 atoms): 933 to 1,239 s each on 16 vCPUs (AMD EPYC)."]}